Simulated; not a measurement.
{"formula": "CaBiTeO6", "space_group": "P-31c", "property": "magnetic moments under pressure", "method": {"name": "r²SCAN, from cells of slightly less and more volume with the shape and atoms relaxed, at 0 K", "program": "dft", "known_error": "In our tests of r²SCAN on three strongly magnetic metals, the net moment's fall with pressure was within 12% of the measured one in two of them, but three times too small in YFe₂, and in 29 crystals whose d ln m/d ln V was 1 or more, another meta-GGA found no magnetic order in half, and typically differed by a factor of two in the rest."}, "notes": ["The values leave out spin–orbit coupling.", "The remaining notes are on the crystal's structure and ground state.", "Without a U, r²SCAN can turn an insulating oxide or halide with moments into a metal.", "r²SCAN can give a metal moments that are too large, or that the real one lacks, and can choose the wrong order.", "By the formula's charges, its Bi or Te has a partly filled s shell, so in the real crystal those ions may split into two valences, and have no moments. In our tests the lowest forms of BaBiO₃, SrBiO₃ and BiO₂ had two Bi sites and no moments."], "caution": "The crystal's structure or ground state is in some doubt; see the notes after the results.", "values": {"log_moment_slope_with_log_volume": 0.0, "hydrostatic_bulk_modulus_GPa": 80.0}, "structure": {"cell": {"a": 5.537, "c": 9.727}, "sites": [["Ca", "2b", 0, 0, 0], ["Bi", "2c", "1/3", "2/3", 0.25], ["Te", "2d", "2/3", "1/3", 0.25], ["O", "12i", 0.0414, 0.3821, 0.6369]], "relaxed_in": "r²SCAN", "starting_structure": "a calculated one from the Alexandria database"}, "ground_state": {"method": "r²SCAN", "program": "dft", "energy_above_hull_meV_per_atom": 97, "magnetic_order": "ferromagnetic", "kind_of_order_is_decided_in_this_method": false}, "notes_on_the_results": {"notes": ["With 2% less and more volume (steps of 0.02 in ln V), and the shape and atoms relaxed, in the same magnetic order, the pressure changes by +1.68 and −1.52 GPa, which is a bulk modulus of 80.0 GPa. Each 1% of volume changes a by 0.13% and c by 0.74%.", "The integral of the spin density's size, which is 0.12 μB per atom, changes by 0.00% when squeezed and by −0.01% when stretched, so d ln m/d ln V is 0.00. The net moment changes by +0.002 and −0.002 μB per formula unit.", "The remaining notes are on the crystal's structure and ground state.", "The magnetic order is undecided, since a rougher run with opposed spins, which are slight within the atomic spheres, ended near or below parallel spins and wasn't followed up."]}, "run_times": {"this_property": ["r²SCAN relaxation in a fixed cell, 5 runs (18 atoms, 405 k-points, spin-polarised): from 18 s (1 step) to 29 s (2 steps) on 16 vCPUs (AMD EPYC), summing to 2.0 min."]}}